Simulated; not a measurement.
{"formula": "TlCuMnS2", "space_group": "I-4m2", "property": "effective masses", "method": {"name": "r²SCAN without spin–orbit coupling or phonons, as the bare bands' conductivity masses, averaged over each edge's carriers at 300 K", "program": "The DFT code and BoltzTraP2 26.3.1", "known_error": "We have no test on magnets, whose masses depend strongly on the functional."}, "notes": ["A carrier's mass is the harmonic mean over directions.", "The distance to the next band is the least at one k-point, among the states within 0.1 eV of the edge.", "The masses are averaged over magnetic domains.", "Spin–orbit coupling on its heavy atoms can change the masses markedly.", "The moments are held in their order, which a real crystal may have lost at 300 K. Another order, even of nearly the same energy, can halve or double a heavy mass.", "The remaining notes are on the crystal's structure and ground state.", "With spin–orbit coupling a gap in r²SCAN is usually too narrow, so it needn't be nearer the real one than the gap without.", "r²SCAN can choose the wrong magnetic order, or give one to a crystal that really has none."], "caution": "The crystal's structure or ground state is in some doubt; see the notes after the results.", "values": {"electron_mass_mₑ": 0.39, "electron_masses_by_direction_mₑ": {"in the ab plane": 0.31, "along c": 0.82}, "electron_density_of_states_mass_mₑ": 0.4, "effective_density_of_conduction_states_at_300_K_per_cm3": 6.4e+18, "distance_to_the_next_conduction_band_of_its_spin_eV": 0.19, "hole_mass_mₑ": 1.6, "hole_masses_by_direction_mₑ": {"in the ab plane": 1.1, "along c": 12}, "hole_density_of_states_mass_mₑ": 3.8, "effective_density_of_valence_states_at_300_K_per_cm3": 1.9e+20, "distance_to_the_next_valence_band_of_its_spin_eV": 0.0}, "structure": {"cell": {"a": 3.934, "c": 13.306}, "sites": [["Tl", "2a", 0, 0, 0], ["Cu", "2c", 0, 0.5, 0.25], ["Mn", "2d", 0, 0.5, 0.75], ["S", "4e", 0, 0, 0.3519]], "relaxed_in": "r²SCAN", "starting_structure": "a calculated one, made by putting other elements into a structure from the Materials Project or the Crystallography Open Database and relaxing it with the learned potential PET-OMat"}, "ground_state": {"method": "r²SCAN", "program": "dft", "energy_above_hull_meV_per_atom": 0, "magnetic_order": "antiferromagnetic"}, "notes_on_the_results": {"notes": ["The magnetic cell is twice as large as the crystal's primitive cell. That folds the bands, so the next band can be the same one, brought from another wavevector.", "The remaining notes are on the crystal's structure and ground state.", "Without a U, the gap in r²SCAN of a compound with moments on an open d shell can be several times too narrow."]}, "run_times": {"this_property": ["r²SCAN single point with band energies, 6 runs (10 atoms, 200 k-points, spin-polarised): from 11 s (bands at 58 k-points) to 30 s (bands at 320 k-points) on 16 vCPUs (AMD EPYC), summing to 2.1 min.", "r²SCAN single point with band energies (10 atoms, 200 k-points, bands at 1 k-point, spin-polarised): 40 s on 4 vCPUs (Intel Xeon).", "BoltzTraP2, band interpolation and Boltzmann transport (10 atoms, 12 bands, 802 irreducible k-points): 30 s on 4 vCPUs (AMD EPYC).", "Together these used 38 vCPU-minutes."]}}